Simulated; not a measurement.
{"material": "amorphous P₁₀Te₉₀", "nominal_atomic_percent": {"P": 10.0, "Te": 90.0}, "how_its_cells_were_made": "A learned potential (a NEP) cooled 6 melts of about 100 atoms (starting temperature 1200 K) at 0.7 to 2.1 K/ps, under 0.3 GPa, and another, PET-MAD, annealed them. VASP, in r²SCAN+rVV10 without spin, then relaxed each glass's atoms and volume at 0 K. The melts were cooled under a load, which was chosen to bring six trial glasses near their measured densities. So fast a quench leaves more disorder than a real glass has, and the composition may really crystallise or unmix.", "cell": "Number 4 of 6. One cell's values scatter about the glass's.", "atoms_in_the_cell": {"P": 10, "Te": 90}, "structure": {"method": "A learned potential's quench, last relaxed in r²SCAN+rVV10 by our DFT code.", "cubic_cell_side_angstrom": 15.119, "positions_angstrom": {"P": [[8.96, 8.12, 5.79], [14.03, 2.45, 1.5], [13.52, 7.67, 3.95], [10.9, 9.19, 5.44], [11.49, 8.52, 3.4], [8.6, 7.31, 3.77], [10.22, 11.21, 4.8], [14.6, 4.07, 2.96], [12.12, 10.35, 2.32], [12.15, 11.82, 3.94]], "Te": [[0.11, 14.04, 4.0], [10.61, 7.9, 9.42], [14.79, 9.53, 2.75], [13.36, 13.48, 9.17], [6.35, 14.89, 7.66], [4.54, 3.01, 6.34], [7.87, 8.94, 0.74], [0.56, 13.72, 7.57], [6.36, 6.19, 6.84], [2.49, 5.92, 0.93], [7.98, 11.55, 14.89], [12.37, 8.36, 11.71], [3.14, 4.22, 4.25], [6.14, 4.94, 0.45], [10.65, 0.47, 14.82], [10.45, 8.39, 13.79], [3.62, 12.95, 14.13], [7.68, 3.6, 3.8], [2.79, 5.41, 9.82], [5.54, 0.21, 3.97], [12.63, 11.0, 8.06], [5.52, 1.19, 10.7], [14.03, 5.34, 13.98], [7.57, 13.28, 5.69], [7.15, 7.62, 9.89], [6.75, 5.29, 11.44], [10.63, 12.44, 11.81], [4.98, 10.15, 12.76], [11.12, 1.88, 7.5], [10.9, 11.47, 14.44], [5.37, 2.53, 2.43], [1.88, 11.81, 0.95], [9.48, 5.72, 13.37], [1.5, 10.25, 9.91], [6.42, 0.73, 15.03], [5.23, 11.39, 2.37], [5.79, 7.92, 14.19], [1.65, 9.91, 7.17], [7.25, 10.51, 6.4], [14.35, 7.67, 7.68], [2.09, 8.27, 3.94], [4.93, 9.78, 5.09], [2.46, 6.59, 13.28], [0.51, 14.21, 11.62], [12.17, 5.92, 8.25], [12.28, 3.41, 15.05], [5.92, 13.47, 11.65], [1.25, 5.6, 5.88], [8.24, 14.48, 13.35], [2.45, 1.04, 1.36], [0.72, 3.79, 7.91], [11.65, 1.06, 3.46], [8.28, 2.0, 7.91], [13.0, 5.91, 2.2], [3.77, 8.3, 1.63], [14.06, 10.82, 5.45], [2.63, 0.2, 13.06], [14.06, 1.93, 6.57], [5.37, 3.95, 9.43], [4.7, 8.95, 9.94], [12.61, 14.87, 13.05], [6.25, 6.35, 4.06], [14.42, 13.07, 1.2], [2.72, 12.67, 3.51], [10.24, 12.39, 7.03], [13.29, 4.92, 11.28], [1.39, 1.43, 3.9], [2.7, 1.19, 7.28], [8.75, 10.42, 11.1], [14.72, 2.41, 10.92], [1.96, 9.3, 13.42], [5.62, 3.05, 13.47], [8.89, 0.93, 4.07], [11.4, 13.82, 1.96], [0.91, 3.02, 0.03], [4.0, 7.88, 7.18], [0.45, 7.43, 10.19], [3.66, 13.61, 6.71], [7.51, 12.41, 9.62], [11.69, 1.1, 10.2], [13.92, 11.59, 13.76], [10.71, 3.45, 11.52], [8.41, 1.28, 10.66], [8.87, 4.65, 0.83], [12.93, 3.83, 4.85], [14.29, 8.87, 14.23], [2.06, 3.41, 11.72], [2.39, 13.26, 9.63], [6.96, 13.62, 2.16], [9.97, 5.85, 5.29]]}}, "density": {"method": "The volume that VASP's r²SCAN+rVV10 gave after the learned potential's quench.", "known_error": "It was about 4% under the measured density in 32 chalcogenide glasses and films.", "g_per_cm3": 5.67}, "thermal_conductivity": {"method": "Calculated by the harmonic theory of Allen and Feldman, in r²SCAN+rVV10 without spin, by our plane-wave PAW DFT code. That relaxed the cell's atoms again at its volume, to 0.003 eV/Å, and found its force constants by perturbation theory, at 300 eV and Γ. They were interpolated to 4×4×4 wavevectors, with the long-ranged forces of the Born charges. A mode's diffusivity sums its couplings to the others by the heat flux, and we gave that sum's delta function a Gaussian's standard deviation of 0.27 meV, which is four spacings of the lower half of the modes. The modes have Bose–Einstein statistics, and the structure is frozen at every temperature. Anharmonicity, the long free paths of sound waves, any electrons' heat and a film's interfaces are left out.", "known_error": "It usually reads low, and it failed its check on changes. For about 35 chalcogenide glasses and films at room temperature, it gave a median of about 0.75 of the measured value, and 0.6 to 1.15 for eight in ten. Most bulk selenides read about 0.7, as did Ge₂Sb₂Te₅, the best-measured film, while one laboratory's films and two Te-rich glasses mostly read high. It followed the changes among bulk Ge–Ga–Se glasses, but among like tellurides it did worse than assuming none. Other temperatures are unchecked, and many such glasses soften or crystallise below 600 K.", "at_300_k_w_per_m_k": 0.166, "along_x_y_and_z_at_300_k_w_per_m_k": [0.168, 0.168, 0.162], "by_temperature_w_per_m_k": {"100 K": 0.156, "150 K": 0.162, "200 K": 0.164, "250 K": 0.166, "300 K": 0.166, "400 K": 0.167, "500 K": 0.167, "600 K": 0.167}}, "dielectric_response": {"method": "Perturbation theory in r²SCAN+rVV10 by our DFT code, on one shifted k-point, with the ions' part from the harmonic modes at Γ. One soft mode can dominate that part in a cell.", "known_error": "These weren't checked against measurements, and defect levels in a quenched cell's gap can inflate them. In 99 chalcogenide cells the electronic constant was a median 6% above that of a method in VASP, and the static one 9%. In this cell, the program warned that the k-points may be too few for this response.", "electronic_dielectric_constant": 27.1, "static_dielectric_constant": 69.9, "mean_born_charges_e": {"P": 0.01, "Te": 0.0}}, "notes_on_the_results": {"remarks": ["2 of the 6 melts showed Bragg peaks at first, and ended amorphous only when cooled again, faster."]}, "run_times": ["r²SCAN+rVV10 relaxation, perturbation theory with a field and Allen–Feldman sums in our DFT code (100 atoms): 3,515 s on 16 vCPUs (AMD EPYC)."]}